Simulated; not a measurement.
{"property": "binding of a point defect to a dislocation", "host": "AlP", "host_structure": "zinc-blende", "dislocation": "30° Shockley partial", "burgers_vector": "1/6⟨112⟩, 2.24 Å long", "line": "⟨110⟩", "glide_plane": "{111}", "core": "Al core", "form": "glide set, with its core atoms paired along the line", "defect": "interstitial F", "series": ["Interstitials at the 30° Shockley partial (Al core) in AlP, by defect", "Interstitial F at the dislocations of AlP, by dislocation"], "definition": "The defect's energy in the perfect crystal less that at its best place found at the core, each over the same cell without it, so that a positive value means attraction. The defect is defined by the atoms added and removed, and may take any shape. The main value has the Fermi level 55% of the way up each method's own gap, which is about as near to the middle as the clean cores stay neutral in HSE06, and on each side the charge that HSE06 makes stable there, among those found. The cores' own bands keep their filling.", "cell": "A periodic cell of 576 atoms, 15.5 Å long along the line, has two straight dislocations of opposite sign, joined by a ribbon of intrinsic stacking fault. Each lies 19 Å from the nearest other, and the cell was strained to cancel its mean stress, except along the line. The two cores are chemically unlike, and can carry opposite charges, which shifts each one's electrostatic potential. One dislocation takes the defect.", "method": "Plane-wave PAW DFT in our DFT code, at 0 K, with no vibrations or spin–orbit coupling. Every run has a cutoff of 330 eV (the middle of its fade, and below the program's default for many elements) and Gaussian smearing of 0.01 eV. r²SCAN relaxed the structures, at its own lattice. The values in HSE06 and a dielectric-dependent r²SCAN hybrid (13.6% exact exchange, which is 1/ε∞ in r²SCAN) are single points on those. Each supercell's energy follows our DFT code's search for lower electronic states, magnetic ones included. The reference is a perfect supercell of 576 atoms with the same length along the line. Forces are under 0.02 eV/Å, at the k-point (¼, ¼, ¼). Charged cells have Kumagai and Oba's correction, with r²SCAN's static permittivity (a mean of 9.5), and the two cells are aligned by the potential at the atoms farthest from the cores. A charge counts only where our own test finds its carriers bound to the defect, and not spread through the cell or along a core. A carrier that only a hybrid's own relaxation would trap is missed.", "search": "At the core the learned potential PET-MAD made 96 relaxations, from unlike hollows and other places and from random leaps. At each charge of the main search another learned potential relaxed 76 starts. DFT relaxed 13 structures: the lowest of those, and at other charges its own lowest, and some for their likeness to the crystal's best. The perfect crystal was searched likewise, with 11 in DFT.", "known_errors": "This kind of calculation missed its small check against measurements. In Si, r²SCAN binds neutral O 44% and neutral B 90% more strongly than measured, and neutral Au 53% more weakly, though measurements average over sites. A weaker check of sites, mostly against images of nitride alloys, passed with 9 of 10: in eight cases in GaN, AlN and diamond (four from one experiment) r²SCAN puts the solute on the observed side of the core, as its size alone would, and in GaN it picks the dislocation that gathers more Al, but not the one that gathers more Mg. Binding energies in other hosts, and the charge levels, are unchecked. In 15 repeats, a cell with 1.8 times the atoms changed r²SCAN's binding by 0.025 eV (3%) on average, and by up to 0.08 eV (20%) for a charged dopant in GaAs. In 5, a longer line changed it by 0.016 eV (1%) on average. In 29 random cases, two searches from different seeds, one twice as wide and neither with exchanges of atoms, gave main values within 0.05 eV in 25. For a vacancy and an interstitial in SiC they differed by 0.6 and 0.7 eV (19 and 66%). In 6 cases the energy at some charge differed by over 0.1 eV, so the other charges and the levels are less sure. On 67 bindings in 14 semiconductors, r²SCAN in VASP differed by 0.024 eV (2%) on average, and at most by 0.18 eV (43%), for Cu in InP. That leaves out five in which VASP ended in another spin state, and those in which it gave no value. In 58 tests of r²SCAN, PBEsol and RPBE on small cells, these settings gave forces within 0.5% of those at 600 eV with the default cores.", "doubts": ["A charged defect's binding here includes the electrostatic potential of a charged line, which depends on the distance to the other core, and in a real crystal on its screening.", "Some of these results are doubtful; see the notes after them."], "charge": {"at_the_core": 1, "in_the_perfect_crystal": -1}, "binding_energy_eV": {"r²SCAN": 2.64, "HSE06": 2.75, "dielectric-dependent r²SCAN hybrid": 2.79}, "agreement": "All find attraction. They span 0.15 eV, or 6% of their mean size.", "by_charge": {"+3": {"r²SCAN at the core": "2 Al at 1.77 Å, 0.0 μB, but not stable while the clean core is neutral, so the core itself may hold these carriers", "r²SCAN in the perfect crystal": "leaves holes in a band"}, "+2": {"r²SCAN at the core": "2 Al at 1.77–1.78 Å, 1.0 μB, but not stable while the clean core is neutral, so the core itself may hold these carriers", "r²SCAN in the perfect crystal": "not calculated"}, "+1": {"r²SCAN at the core": "2 Al at 1.78 Å, 0.0 μB", "r²SCAN in the perfect crystal": "1 P + 1 Al at 1.75–1.79 Å, 0.0 μB", "binding_eV": {"r²SCAN": 4.1, "HSE06": 3.92}}, "0": {"r²SCAN at the core": "2 Al at 1.94 Å, 1.0 μB, and metastable, as freeing carriers to a band gains 1.32 eV", "r²SCAN in the perfect crystal": "3 Al at 1.97–2.45 Å, 0.8 μB"}, "−1": {"r²SCAN at the core": "2 Al at 1.93–1.97 Å, 0.0 μB, and metastable, as freeing carriers to a band gains 0.70 eV", "r²SCAN in the perfect crystal": "4 Al at 2.00–2.45 Å, 0.0 μB"}}, "charge_levels": {"about": "Transitions between the charges that count, in eV above the perfect crystal's valence edge, so with no shallow, hydrogen-like ones. HSE06 has only the charges that r²SCAN makes stable, or nearly so, in or near its gap, at the core or in the crystal. The core's are given only within the window in which the clean core stays neutral, as judged by the clean array's bands and by opening a bond to trap two carriers. Here it's narrowed by a deeper trap, which separate runs found by relaxing a guest's charged form without the guest.", "r²SCAN": {"crystal's_gap": 1.92, "in_the_perfect_crystal": {"+1/−1": 0.33}, "window": [1.04, 1.85], "at_the_core": "none found", "binding_eV_with_the_Fermi_level_at_the_window's_ends": [2.68, 1.06]}, "HSE06": {"crystal's_gap": 2.28, "in_the_perfect_crystal": {"+1/−1": 0.67}, "window": [1.26, 2.28], "at_the_core": "none found", "binding_eV_with_the_Fermi_level_at_the_window's_ends": [2.74, 0.7]}}, "by_place": {"about": "r²SCAN's binding at each unlike place that it relaxed, with the charge +1 there and in the perfect crystal.", "columns": ["x from the core's middle (Å)", "y", "the clean site's volume (% over the crystal's)", "nearest atoms", "binding (eV)"], "rows": [[0.1, 0.6, 0.6, "2 Al at 1.78 Å", 4.1], [-1.5, -5.0, 2.8, "2 Al at 1.91–1.94 Å", 1.99]]}, "structures_in_r²SCAN": {"about": "Of the main states. Atoms are given in Å from the guest, with z along the line, and at the core y normal to {111}. The crystal's nearest neighbours are 2.37 Å apart. An interstitial's clean site is the six nearest atoms of the clean cell. A Löwdin charge depends on its basis, and suits only a comparison of the two places.", "clean_core": {"period_ang": 7.75, "in_7.75_ang_of_line": {"rings_of_3_4_5_or_7_atoms": {"5": 3}, "atoms_without_their_four_usual_neighbours": {"Al bonded to 1 Al and 3 P": 2}}, "shortest_and_longest_bonds_ang": {"Al–P": [2.32, 2.46], "Al–Al": [2.59, 2.59]}, "least_and_greatest_bond_angle_deg": [87, 127]}, "at_the_core": {"ang_from_the_core's_middle": 0.6, "side": "the extra half-plane's (compressed)", "clean_site's_Voronoi_volume_percent_over_the_crystal's": 0.6, "electron's_potential_energy_at_the_clean_site_over_the_far_atoms'_eV": 0.56, "nearest_atoms": "2 Al at 1.78 Å", "host_atoms_that_moved_over_0.3_bonds": 0, "Lowdin_charge_e": -0.48, "moment_added_to_the_cell_muB": 0.0, "charge_correction_eV": 0.08, "atoms": ["F 0.00 0.00 0.00", "Al 0.07 0.02 1.77", "Al -0.07 0.03 -1.78", "P 2.13 -1.06 1.65", "P -2.13 -1.05 -1.66", "P -0.01 2.34 -1.94", "P 0.02 2.33 2.02", "Al 3.14 -0.22 -0.35", "Al -3.15 -0.23 0.34", "P -1.97 -0.99 2.32", "P 1.95 -1.01 -2.33", "Al -1.09 3.05 0.07", "P -3.26 2.15 0.22", "P 3.28 2.16 -0.15", "Al -1.76 -3.37 -1.25", "Al 1.77 -3.39 1.20", "P -0.53 -4.07 0.76", "Al 2.26 3.02 1.83"]}, "in_the_perfect_crystal": {"nearest_atoms": "4 Al at 2.00–2.45 Å", "host_atoms_that_moved_over_0.3_bonds": 0, "Lowdin_charge_e": -0.49, "moment_added_to_the_cell_muB": 0.0, "charge_correction_eV": 0.08, "atoms": ["F 0.00 0.00 0.00", "Al 0.12 2.00 0.01", "Al -1.84 -0.78 0.01", "Al 1.23 -0.87 -1.88", "Al 1.24 -0.88 1.92", "P -2.23 1.58 0.01", "P 1.32 1.51 -2.00", "P -0.99 -1.75 -2.00", "P 1.32 1.50 2.02", "P -0.98 -1.74 2.02", "P 2.42 -1.71 0.01"]}}, "notes_on_the_results": {"doubts": ["In HSE06 the clean cell would itself take up charge at that Fermi level, so the neutral line isn't the true reference there."]}, "run_times": ["r²SCAN relaxation of the host alone in the dipole's cell, with a search for lower electronic states, in our DFT code (576 atoms): 26 s on one H100.", "a search of a defect's sites and shapes, with the learned potential PET-MAD, 2 runs (576 atoms): 395 to 444 s each on 16 vCPUs (AMD EPYC).", "r²SCAN relaxation of the defect in the dipole's cell, with a search for lower electronic states, in our DFT code, 13 runs (577 atoms): 26 to 67 s each on one H100.", "relaxations with a learned potential, and not DFT, 10 runs (577 atoms): 9 to 21 s each on one shared H100.", "r²SCAN relaxation of the host after the guest has left, in the dipole's cell, with a search for lower electronic states, in our DFT code (576 atoms): 38 s on one H100.", "HSE06 single point of the defect in the dipole's cell, with a search for lower electronic states, in our DFT code, 4 runs (577 atoms): 46 to 53 s each on one H100.", "HSE06 single point of the host alone in the dipole's cell, with a search for lower electronic states, in our DFT code (576 atoms): 45 s on one H100.", "r²SCAN relaxation of carriers that the clean core traps, in the dipole's cell, with a search for lower electronic states, in our DFT code, 2 runs (576 atoms): 24 to 43 s each on one H100.", "HSE06 single point of carriers that the clean core traps, in the dipole's cell, with a search for lower electronic states, in our DFT code (576 atoms): 45 s on one H100.", "dielectric-dependent r²SCAN hybrid single point of the defect in the dipole's cell, with a search for lower electronic states, in our DFT code (577 atoms): 68 s on one H100.", "dielectric-dependent r²SCAN hybrid single point of the host alone in the dipole's cell, with a search for lower electronic states, in our DFT code (576 atoms): 65 s on one H100.", "r²SCAN relaxation of the host alone in the perfect supercell, with a search for lower electronic states, in our DFT code (576 atoms): 24 s on one H100.", "r²SCAN relaxation of the defect in the perfect supercell, with a search for lower electronic states, in our DFT code, 11 runs (577 atoms): 31 to 86 s each on one H100.", "HSE06 single point of the defect in the perfect supercell, with a search for lower electronic states, in our DFT code, 2 runs (577 atoms): 53 to 56 s each on one H100.", "HSE06 single point of the host alone in the perfect supercell, with a search for lower electronic states, in our DFT code (576 atoms): 44 s on one H100.", "dielectric-dependent r²SCAN hybrid single point of the defect in the perfect supercell, with a search for lower electronic states, in our DFT code (577 atoms): 69 s on one H100.", "dielectric-dependent r²SCAN hybrid single point of the host alone in the perfect supercell, with a search for lower electronic states, in our DFT code (576 atoms): 68 s on one H100."]}